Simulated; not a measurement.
{"formula": "B4C", "space_group": "Cm", "property": "a dopant's or impurity's charge states, levels and formation energy", "of": {"defect": "interstitial N"}, "series": ["Guests between the atoms in B4C (Cm)", "N between the atoms in different crystals"], "results": {"r²SCAN": {"method": {"name": "r²SCAN supercell at one k-point, searched from several starting structures in PBEsol, corrected for its size, and set against HSE06's band edges, with the energies of the states that are stable or nearly so from a larger supercell of 315 atoms", "program": "VASP 6.6.1 for the supercells and the alignment of the band edges, and our DFT code for the host's permittivities, gap in HSE06 and competing phases, with our own scripts for the search, the relaxations and the size correction", "known_error": "As it's run here, against 10 measured levels of interstitials (all in Si or Ge), this method was 0.08 eV off on average, or 7% of the gap (18% at worst), where guessing mid-gap is 27% off. Any that it didn't find in the gap (2) count as at its edge. That passed our mark. The tests of the method as it's run here weren't blind: the calculation, and our rules for which values count, were refined after results on those cases had been seen, though nothing was fitted to them. Formation energies were checked only for 8 interstitial 3d metals in Si, and were 0.43 eV (16%) from measured ones on average, and mostly too low.", "formation_energies": "They are VASP's, all raised by 0.03 eV, which is our DFT code's difference from it on single points at a charge of −1, each with its own elements. That is because VASP's PAW files here are lighter."}, "values": {"host_band_gap_in_HSE06_eV": 3.8, "transition_levels": [{"charges": "0/-1", "above_valence_band_eV": 1.32, "below_conduction_band_eV": 2.47}], "formation_energy_with_fermi_level_at_valence_band_top_eV": {"+1": 4.36, "0": 4.35, "-1": 5.67, "-2": 10.29}, "formation_energy_with_fermi_level_in_mid_gap_eV": 3.78, "growth_for_these_energies": {"favours_the_defect": "most", "chemical_potentials_from_elements_at_0_K_eV": {"N": -2.59}, "in_equilibrium_with": ["elemental C", "solid BN from the Materials Project"]}, "unpaired_electrons": {"0": 1, "-1": 0}, "capture_of_a_carrier": {"charge_before": 0, "captures": "electron", "zero_phonon_line_eV": 2.47, "relaxation_energy_eV": 0.19, "mean_phonon_energy_meV": 110, "huang_rhys_factor": 1.8, "classical_barrier_to_nonradiative_capture_eV": 6.69, "emission_peak_if_radiative_eV": 2.28, "emission_width_at_300_K_eV": 0.35}}, "bader_charges": {"method": "Bader's partition of r²SCAN's density in our DFT code, on VASP's structures and spins, in units of e. They are usually much smaller than formal charges.", "by_the_cell's_charge": {"0": {"guest": -1.97, "nearest_neighbours": [{"element": "B", "count": 3, "mean_charge": 1.06, "in_the_perfect_crystal": 0.83}]}, "−1": {"guest": -2.29, "nearest_neighbours": [{"element": "B", "count": 3, "mean_charge": 1.2, "in_the_perfect_crystal": 0.83}]}}}, "second_code": {"method": "Our DFT code repeated the stable states in r²SCAN as single points on VASP's structures and spins, with its own PAW files and its own energies of the elements. It then searched each for a lower electronic state, with the spin free and the atoms held. The structures, the band edges, any change in a larger supercell and any hydrogen-like estimate are taken from the first calculation, so those aren't checked.", "levels_above_valence_band": {"(0/−1)": {"VASP_eV": 1.32, "dft_eV": 1.3, "difference_as_percent_of_the_gap": -0.7}}, "formation_energy_from_the_elements_in_mid_gap": {"VASP_eV": 1.16, "dft_eV": 1.19, "difference_as_percent": 2.5}, "search_by_charge": {"0": "It found no state more than 0.05 eV lower.", "−1": "It found no state more than 0.05 eV lower."}}, "g0w0": {"method": "Our DFT code ran G₀W₀ from r²SCAN, without spin–orbit coupling, on the host's own cell, with a k-mesh of 4×4×4, and on the defect's closed shells, with the supercell's 120 sites and one k-point. A closed shell's quasiparticle gives the level with the atoms held, and our own code corrects that for the cell's size, taking its charge as a point. VASP's energy of the relaxation that follows is added where an electron leaves, and subtracted where one arrives. A level that takes several electrons at once is the mean of its steps. These levels weren't converged in the cell's size or checked against measurements, and a d or f level can depend strongly on the functional from which G₀W₀ starts.", "host's_gap_eV": 4.06, "levels": {"(0/−1)": {"r²SCAN's_level_as_percent_of_HSE06's_gap": 35, "G₀W₀'s_level_above_its_valence_band_eV": 1.32, "as_percent_of_its_gap": 33, "steps": [{"from_charge": -1, "to_charge": 0, "G₀W₀'s_level_with_the_atoms_held_eV": 1.13, "r²SCAN's_relaxation_energy_eV": 0.18}]}}}}, "HSE06": {"method": {"name": "HSE06 supercell at one k-point, with the atoms relaxed from where r²SCAN left them after a search in PBEsol, and corrected for its size, with r²SCAN's changes of energy in a larger supercell of 315 atoms", "program": "Our DFT code, after the semilocal runs in VASP 6.6.1, with our own scripts for the search, the relaxations and the size correction", "known_error": "As it's run here, against 9 measured levels of interstitials (all in Si or Ge), this method was 0.13 eV off on average, or 12% of the gap (28% at worst), where guessing mid-gap is 26% off. Any that it didn't find in the gap (2) count as at its edge. That missed our pass mark, since it lacked over a fifth of the levels. It gave no value for 1 more. The tests of the method as it's run here weren't blind: the calculation, and our rules for which values count, were refined after results on those cases had been seen, though nothing was fitted to them."}, "values": {"host_band_gap_eV": 3.81, "stable_charges": [0, -1], "transition_levels": [{"charges": "0/-1", "above_valence_band_eV": 1.15, "below_conduction_band_eV": 2.66}], "capture_of_a_carrier": {"charge_before": 0, "captures": "electron", "zero_phonon_line_eV": 2.66, "relaxation_energy_eV": 0.22, "mean_phonon_energy_meV": 112, "huang_rhys_factor": 2.0, "classical_barrier_to_nonradiative_capture_eV": 6.77, "emission_peak_if_radiative_eV": 2.44, "emission_width_at_300_K_eV": 0.37}}}, "DD-RSH-CAM": {"method": {"name": "DD-RSH-CAM supercell at one k-point, with the atoms relaxed from where r²SCAN left them after a search in PBEsol, and corrected for its size, with r²SCAN's changes of energy in a larger supercell of 315 atoms", "program": "Our DFT code, after the semilocal runs in VASP 6.6.1, with our own scripts for the search, the relaxations and the size correction", "known_error": "As it's run here, against 9 measured levels of interstitials (all in Si or Ge), this method was 0.23 eV off on average, or 20% of the gap (54% at worst), and mostly too high, where guessing mid-gap is 26% off. Any that it didn't find in the gap (2) count as at its edge. That missed our pass mark, since it lacked over a fifth of the levels. It gave no value for 1 more. The tests of the method as it's run here weren't blind: the calculation, and our rules for which values count, were refined after results on those cases had been seen, though nothing was fitted to them."}, "values": {"host_band_gap_eV": 4.02, "stable_charges": [0, -1], "transition_levels": [{"charges": "0/-1", "above_valence_band_eV": 1.3, "below_conduction_band_eV": 2.71}], "capture_of_a_carrier": {"charge_before": 0, "captures": "electron", "zero_phonon_line_eV": 2.71, "relaxation_energy_eV": 0.23, "mean_phonon_energy_meV": 114, "huang_rhys_factor": 2.0, "classical_barrier_to_nonradiative_capture_eV": 6.76, "emission_peak_if_radiative_eV": 2.48, "emission_width_at_300_K_eV": 0.38}}}}, "formation_energy_from_the_elements_in_mid_gap": {"about": "The guest comes from its element at 0 K, and any atom that it replaces returns to its own, so no compound limits their chemical potentials. The Fermi level is in the middle of HSE06's gap, and each method has its own lowest charge there. The elements have r²SCAN's structures and magnetic orders in each method, but for weak moments and moves worth under 0.05 eV, and any change that r²SCAN found in a larger supercell is added in each. Unless it's noted otherwise, the r²SCAN and rev-vdW-DF2 values are VASP's, shifted by our DFT code's difference from it on single points in r²SCAN. The HSE06 value comes from the same code and supercells as its levels, with no dispersion forces. The rev-vdW-DF2 value comes from single points in VASP on r²SCAN's structures and spins, at each charge within 0.5 eV of the lowest in r²SCAN. HSE06's and rev-vdW-DF2's formation energies haven't been checked against measurements.", "r²SCAN": {"program": "VASP, shifted towards our DFT code", "charge": -1, "energy_eV": 1.19}, "HSE06": {"program": "our DFT code", "charge": -1, "energy_eV": 1.1, "by_charge_with_fermi_level_at_valence_band_top_eV": {"0": 1.86, "−1": 3.01}}, "rev-vdW-DF2": {"program": "VASP, shifted towards our DFT code", "charge": -1, "energy_eV": 0.91}, "agreement": {"on_the_sign": "they agree", "spread_eV": 0.28, "spread_as_percent_of_the_mean_size": 26}}, "explaining_quantities": {"about": "These are for the first supercell, and the charges that came out stable, except those whose energy is only an estimate. Each functional relaxes from the last one's structure, and stops once it's predicted to gain under 8 meV more (16 in r²SCAN, after its first step), so distances may be a few hundredths of an Å off its own minimum, or still the last one's. One k-point can split bonds that should be equal, by as much as 6% for a soft centre in a narrow gap, and so a splitting of that size doesn't show a real distortion. A guest's move off its site may be false too. Orbitals are Kohn–Sham ones at the supercell's one k-point, which misses the band edges, and count from that functional's own valence-band top with no correction for the cell's charge, so they aren't transition levels. The nearest atoms needn't all be bonded.", "host_band_edges_on_r²SCAN's_structure_with_the_mean_potentials_aligned": {"r²SCAN": {"valence_band_top_eV": 0.0, "conduction_band_bottom_eV": 3.24}, "HSE06": {"valence_band_top_eV": -0.43, "conduction_band_bottom_eV": 3.37}}, "host_static_permittivity_in_r²SCAN_principal_values": [7.3, 8.0, 8.2], "r²SCAN": {"moments_and_shares": "within VASP's atomic spheres", "by_charge": {"0": {"nearest_atoms_Å": {"B": [1.39, 1.4, 1.5, 2.3]}, "largest_move_of_a_host_atom_Å": 0.6, "the_cell's_moment_μB": 1, "moment_on_the_guest_μB": 0.39, "highest_filled_orbital": {"eV": -0.12, "percent_on_the_guest": 5}, "lowest_empty_orbital": {"eV": 0.72, "percent_on_the_guest": 41}}, "-1": {"no_atom_moved_in_this_functional": true, "nearest_atoms_Å": {"B": [1.38, 1.39, 1.44, 2.29]}, "largest_move_of_a_host_atom_Å": 0.64, "the_cell's_moment_μB": 0, "highest_filled_orbital": {"eV": 0.69, "percent_on_the_guest": 40}, "lowest_empty_orbital": {"eV": 3.46, "percent_on_the_guest": 0}}}}, "HSE06": {"moments_and_shares": "Hirshfeld's and Voronoi's, in our DFT code", "by_charge": {"0": {"nearest_atoms_Å": {"B": [1.39, 1.4, 1.51, 2.29]}, "largest_move_of_a_host_atom_Å": 0.6, "the_cell's_moment_μB": 1, "moment_on_the_guest_μB": 0.45, "highest_filled_orbital": {"eV": -0.19, "percent_on_the_guest": 3}, "lowest_empty_orbital": {"eV": 1.27, "percent_on_the_guest": 40}}, "-1": {"nearest_atoms_Å": {"B": [1.38, 1.39, 1.44, 2.29]}, "largest_move_of_a_host_atom_Å": 0.64, "the_cell's_moment_μB": 0, "highest_filled_orbital": {"eV": 0.59, "percent_on_the_guest": 35}, "lowest_empty_orbital": {"eV": 4.04, "percent_on_the_guest": 0}}}}, "DD-RSH-CAM": {"moments_and_shares": "Hirshfeld's and Voronoi's, in our DFT code", "by_charge": {"0": {"nearest_atoms_Å": {"B": [1.39, 1.39, 1.5, 2.29]}, "largest_move_of_a_host_atom_Å": 0.6, "the_cell's_moment_μB": 1, "moment_on_the_guest_μB": 0.47, "highest_filled_orbital": {"eV": -0.21, "percent_on_the_guest": 2}, "lowest_empty_orbital": {"eV": 1.63, "percent_on_the_guest": 40}}, "-1": {"nearest_atoms_Å": {"B": [1.37, 1.38, 1.43, 2.29]}, "largest_move_of_a_host_atom_Å": 0.64, "the_cell's_moment_μB": 0, "highest_filled_orbital": {"eV": 0.54, "percent_on_the_guest": 33}, "lowest_empty_orbital": {"eV": 4.25, "percent_on_the_guest": 0}}}}}, "structure": {"host": {"relaxed_in": "r²SCAN", "relaxed_by": "our DFT code", "cell": {"a": 8.752, "b": 5.594, "c": 5.045, "beta": 118.81}, "sites": [["B", "2a", 0, 0, 0], ["B", "2a", 0.1853, 0, 0.6569], ["B", "2a", 0.3835, 0, 0.6313], ["B", "2a", 0.694, 0, 0.8085], ["B", "4b", 0.0249, 0.1624, 0.324], ["B", "4b", 0.1327, 0.2567, 0.1186], ["B", "4b", 0.251, 0.2543, 0.5142], ["B", "4b", 0.3567, 0.1609, 0.3041], ["C", "2a", 0.1965, 0, 0.9944], ["C", "2a", 0.5729, 0, 0.9234], ["C", "2a", 0.8176, 0, 0.701]], "starting_structure": "a calculated one from the Alexandria database"}, "defect_in_r²SCAN": {"supercell_vectors_Å": [[-4.862, 0.0, 8.841], [-8.752, -5.594, 0.0], [8.752, -5.594, 0.0]], "the_16_nearest_atoms_from_the_guest_by_charge_Å": {"0": [["B", -0.83, 1.02, 0.44], ["B", 1.21, -0.41, 0.56], ["B", -0.49, -0.77, -1.19], ["B", 1.73, -1.2, -0.92], ["B", -2.28, 0.33, -0.31], ["C", -1.31, 1.84, -0.89], ["B", 1.09, -2.13, 0.58], ["C", 0.67, -1.12, -2.1], ["C", -2.01, -0.99, -1.14], ["B", -2.05, 0.36, 1.46], ["B", 2.51, 0.3, -0.33], ["B", -0.56, 2.71, 0.52], ["B", -1.1, 1.77, 1.97], ["B", 1.62, -1.14, 2.09], ["B", 2.52, 0.32, 1.45], ["B", -0.46, 1.73, -2.33]], "-1": [["B", -0.83, 1.0, 0.46], ["B", 1.22, -0.38, 0.56], ["B", -0.48, -0.74, -1.14], ["B", 1.74, -1.18, -0.91], ["B", -2.28, 0.34, -0.28], ["C", -1.3, 1.88, -0.86], ["C", 0.67, -1.12, -2.08], ["B", 1.12, -2.1, 0.61], ["C", -2.01, -0.96, -1.14], ["B", -2.07, 0.39, 1.48], ["B", 2.55, 0.31, -0.32], ["B", -0.56, 2.71, 0.52], ["B", 1.63, -1.13, 2.08], ["B", -1.1, 1.78, 1.98], ["B", -0.45, 1.74, -2.3], ["B", 2.54, 0.33, 1.44]]}}}, "notes": {"on all the methods": ["Charges from +1 to −3 were calculated, in a supercell of 120 atoms whose images lie 10.1 Å apart. There, at one mean-value k-point, away from Γ, VASP relaxed 87 defect structures with PBEsol, and then, with r²SCAN, the best at each charge that the defect held. A relaxation stops, often at its first step in the second functional, once it is predicted to gain under 4 meV more in the first or 8 meV in the second (16 after its first step), and that gain is counted. One that runs out of steps may have up to 50 meV left. The size correction (after Kumagai and Oba) uses a static permittivity of 7.3 to 8.2 by axis. Of the structures in PBEsol, 36 began from random places, at charges of +1, 0 and −1. Where PBEsol left other forms near the best there, the lowest few were relaxed in r²SCAN too. Last, two in PBEsol began from the best structure of a nearby charge. That stage found no clearly lower state that is counted.", "Only its likeliest places and some random ones were calculated, so a lower one may have been missed.", "A guest that takes a host atom's site, and leaves that atom between the others, can count as this defect too, but the search often misses such forms. The values aren't compared with those of the two as separate defects, which may cost less.", "Only the nearest neighbours are listed, so longer bonds may be left out.", "Every value leaves out spin–orbit coupling, which in r²SCAN hardly changes the host's gap.", "The host was relaxed with its symmetry kept. On a coarser k-mesh that both codes took, VASP's gap with the supercell's PAW files differs from our DFT code's in HSE06 by −0.003 eV (−0.1%), and in DD-RSH-CAM by −0.001 eV (+0.0%).", "DD-RSH-CAM's share of exact exchange comes from the electronic permittivity in r²SCAN, and wasn't made self-consistent. Fitted to the screening in the random-phase approximation on r²SCAN's bands, its inverse range is 1.51 Å⁻¹.", "The search can still miss a lower structure. In 91 settled defects of a random sample, twelve further random starting structures at each charge that they held lowered the least energy at some Fermi level by over 0.1 eV in 11, in r²SCAN's first supercell. The median of those falls was 0.4 eV (17% of the gap), and the largest 1.9 eV. Counting unstable charges too, 27 of 424 states fell by over 0.1 eV. This record's values include no such further random structures.", "To scale any error here, 0.1 eV is 2.6% of this crystal's gap in HSE06. The tests and other runs of ours that the methods' notes cite mostly used earlier builds of the programs."], "on r²SCAN": ["Aligned by the mean electrostatic potential, HSE06's valence-band top lies 0.43 eV below r²SCAN's, and its conduction-band bottom 0.13 eV above r²SCAN's, whose gap is 3.24 eV with the supercell's settings. Unless it is said below, a deep level stays put while those edges move, so its depth changes by that edge's shift.", "With r²SCAN, VASP also relaxed the states that are stable or nearly so in a larger supercell, of 315 atoms whose images lie 13.3 Å apart, and corrected them likewise. That changed their energies by −0.01 eV at +1, −0.10 eV at 0 and −0.10 eV at −1. The results include those changes, while the structures and the relaxation that follows a capture are the first cell's. Any other charge takes the change of the nearest one that was repeated. Counting from the valence-band top, the first cell alone gave (+1/0) at 0.08 eV; (0/−1) at 1.32 eV. A still larger cell might move the formation energy by up to as much again, either way.", "No positive state was found to be stable in the gap (though the crossing (+1/0) lies only 0.01 eV inside the valence band).", "At a charge of −1, it has 3 B at 1.38 to 1.44 Å. At a charge of 0, with one unpaired electron and 50% of the atoms' spin on one N, it has 3 B at 1.39 to 1.50 Å.", "At a charge of +1 it or the atoms near it can rearrange, but the best such structure that was found misses being stable by 0.01 eV where it comes nearest: it has 3 B at 1.39 to 1.44 Å, and one B atom has moved 0.7 Å towards it.", "From its element at 0 K, whatever else that would form, it costs 2.59 eV less.", "At a charge of 0 the defect can capture an electron from the conduction-band bottom, which frees 2.47 eV. The atoms then move, by 0.5 amu^½ Å in mass-weighted distance, and give 0.19 eV to phonons, so the emission peaks at 2.28 eV. Of that relaxation, 0.04 eV is the correction for the cell's size, mostly for the ions' polarisation beyond it. The motion and its forces are only those within the cell. By the forces that set off that motion, the phonons' mean energy is 110 meV, and so the Huang–Rhys factor is 1.8. That makes the band 0.34 eV wide at half its height in the cold, and 0.35 eV at 300 K. The two states' parabolas cross 6.7 eV up, which is the classical barrier to capture without light. Any error in HSE06's gap passes into these energies. Stiff modes rule the phonons' mean energy, so the Huang–Rhys factor is a lower bound. In our tests of an earlier version of this method in GaN, emission peaks were 0.15 to 0.9 eV too low, or 4 to 26% of its gap.", "With the Fermi level at the valence-band top, the formation energy is 14.46 eV at a charge of −3. By these runs that charge is never stable, and in a larger cell the defect may not keep it.", "N₂ is taken as no richer than at 1000 K and 1 bar, and all else is at 0 K.", "HSE06 often makes so wide a gap too narrow, by a few tenths of an eV or, in the widest, by over 2 eV, so levels may lie further from one edge or both than is given, and one just inside the true gap may be missed. The edges' error also passes into the formation energies of charged states, and of those with a shallow or localised carrier.", "The chemical potentials rest on energies at 0 K in r²SCAN, by our DFT code, of the elements, the host and any competing phases, each relaxed within its symmetry and searched for lower magnetic states in small cells. Those phases were picked from lists of known and predicted crystals by earlier calculations and learned potentials' estimates, so one may have been missed. Unmeasured cells that seem to be only the host with a little of the guest weren't counted."], "on HSE06": ["Our DFT code then relaxed the perfect cell and five of the defect's structures in HSE06, on the same lattice. The perfect cell's atoms hardly moved. The valence-band top and the gap of 3.81 eV are HSE06's by our DFT code for the crystal's own cell, whose atoms were relaxed likewise, but on a k-mesh and with its symmetry kept. That widened the gap by 0.01 eV.", "At each structure's end our DFT code searched for a lower electronic state, with the net spin free. The atoms were held in that search, so it can miss a state that is lower only once they have moved. For the states that count it found none more than 0.03 eV lower.", "With r²SCAN, VASP also relaxed the states that are stable or nearly so in a larger supercell, of 315 atoms whose images lie 13.3 Å apart, and corrected them likewise. That changed their energies by −0.01 eV at +1, −0.10 eV at 0 and −0.10 eV at −1. HSE06 wasn't run in that cell, and its energies at those charges are given the same changes. Any other charge takes the change of the nearest one that was repeated.", "As the Fermi level rises through the gap, the defect's charge goes from 0 to −1. (0/−1) lies 1.15 eV above the valence-band top and 2.66 eV below the conduction-band bottom. No positive state was found to be stable in the gap (though the crossing (+1/0) lies only 0.38 eV inside the valence band).", "Counting from the valence-band top, the study from r²SCAN's energies, in HSE06's gap of 3.80 eV on r²SCAN's structure, has (0/−1) at 1.32 eV.", "At a charge of −1, it has 3 B at 1.38 to 1.44 Å. At a charge of 0, with one unpaired electron and 45% of the atoms' spin on one N, it has 3 B at 1.39 to 1.51 Å.", "At a charge of +1 it can rearrange, but the best such structure that was found misses being stable by 0.38 eV where it comes nearest: it has 3 B at 1.39 to 1.43 Å, and one B atom has moved 0.7 Å towards it.", "The defect's own relaxation in HSE06 gained 0.02 eV at +1, 0.01 eV at 0, 0.01 eV at −1, 0.01 eV at −2 and 0.02 eV at −3.", "At a charge of 0 the defect can capture an electron from the conduction-band bottom, which frees 2.66 eV. The atoms then move, by 0.5 amu^½ Å in mass-weighted distance, and give 0.22 eV to phonons, so the emission peaks at 2.44 eV. Of that relaxation, 0.04 eV is the correction for the cell's size, mostly for the ions' polarisation beyond it. The motion and its forces are only those within the cell. By the forces that set off that motion, the phonons' mean energy is 112 meV, and so the Huang–Rhys factor is 2.0. That makes the band 0.37 eV wide at half its height in the cold, and 0.37 eV at 300 K. The two states' parabolas cross 6.8 eV up, which is the classical barrier to capture without light. Any error in HSE06's gap passes into these energies. Stiff modes rule the phonons' mean energy, so the Huang–Rhys factor is a lower bound. This hybrid's light, as it's calculated here, wasn't checked against measurement.", "HSE06 often makes so wide a gap too narrow, by a few tenths of an eV or, in the widest, by over 2 eV, so levels may lie further from one edge or both than is given, and one just inside the true gap may be missed."], "on DD-RSH-CAM": ["Our DFT code then relaxed the perfect cell and five of the defect's structures in DD-RSH-CAM, on the same lattice. The perfect cell's atoms hardly moved. The valence-band top and the gap of 4.02 eV are DD-RSH-CAM's by our DFT code for the crystal's own cell, whose atoms were relaxed likewise, but on a k-mesh and with its symmetry kept. That narrowed the gap by 0.01 eV. DD-RSH-CAM's share of exact exchange falls from 100% at short range to 15% at long range, which is the inverse of the crystal's electronic permittivity, and is half way between at 0.3 Å.", "At each structure's end our DFT code searched for a lower electronic state, with the net spin free. The atoms were held in that search, so it can miss a state that is lower only once they have moved. For the states that count it found none more than 0.03 eV lower.", "With r²SCAN, VASP also relaxed the states that are stable or nearly so in a larger supercell, of 315 atoms whose images lie 13.3 Å apart, and corrected them likewise. That changed their energies by −0.01 eV at +1, −0.10 eV at 0 and −0.10 eV at −1. DD-RSH-CAM wasn't run in that cell, and its energies at those charges are given the same changes. Any other charge takes the change of the nearest one that was repeated.", "As the Fermi level rises through the gap, the defect's charge goes from 0 to −1. (0/−1) lies 1.30 eV above the valence-band top and 2.71 eV below the conduction-band bottom. No positive state was found to be stable in the gap (though the crossing (+1/0) lies only 0.30 eV inside the valence band).", "Counting from the valence-band top, the study from r²SCAN's energies, in HSE06's gap of 3.8 eV, has (0/−1) at 1.32 eV. That puts (0/−1) 2.47 eV below HSE06's conduction-band bottom.", "At a charge of −1, it has 3 B at 1.37 to 1.43 Å. At a charge of 0, with one unpaired electron and 47% of the atoms' spin on one N, it has 3 B at 1.39 to 1.50 Å.", "At a charge of +1 it can rearrange, but the best such structure that was found misses being stable by 0.30 eV where it comes nearest: it has 3 B at 1.38 to 1.42 Å, and one B atom has moved 0.7 Å towards it.", "The defect's own relaxation in DD-RSH-CAM gained 0.02 eV at +1, 0.01 eV at 0, 0.02 eV at −1, 0.01 eV at −2 and 0.02 eV at −3.", "At a charge of 0 the defect can capture an electron from the conduction-band bottom, which frees 2.71 eV. The atoms then move, by 0.5 amu^½ Å in mass-weighted distance, and give 0.23 eV to phonons, so the emission peaks at 2.48 eV. Of that relaxation, 0.04 eV is the correction for the cell's size, mostly for the ions' polarisation beyond it. The motion and its forces are only those within the cell. By the forces that set off that motion, the phonons' mean energy is 114 meV, and so the Huang–Rhys factor is 2.0. That makes the band 0.38 eV wide at half its height in the cold, and 0.38 eV at 300 K. The two states' parabolas cross 6.8 eV up, which is the classical barrier to capture without light. Any error in DD-RSH-CAM's gap passes into these energies. Stiff modes rule the phonons' mean energy, so the Huang–Rhys factor is a lower bound. This hybrid's light, as it's calculated here, wasn't checked against measurement."]}, "run_times": ["HSE06 single point, with a search for lower states, in our DFT code, 2 runs (120 to 121 atoms): 11 to 13 s each on one H200.", "HSE06 relaxation, with a search for lower states, in our DFT code, 6 runs (120 to 121 atoms): 14 to 25 s each on one H200.", "HSE06 band edges of the host in our DFT code, 2 runs (15 atoms): 22 to 37 s each on 16 vCPUs (AMD EPYC).", "HSE06 relaxation of the host's own cell in our DFT code (15 atoms): 28 s on 8 vCPUs (AMD EPYC).", "DD-RSH-CAM single point, with a search for lower states, in our DFT code, 2 runs (120 to 121 atoms): 10 to 21 s each on one H200.", "DD-RSH-CAM relaxation, with a search for lower states, in our DFT code, 6 runs (120 to 121 atoms): 16 to 41 s each on one H200.", "DD-RSH-CAM band edges of the host in our DFT code, 2 runs (15 atoms): 67 to 119 s each on 16 vCPUs (AMD EPYC, Intel Xeon).", "DD-RSH-CAM relaxation of the host's own cell in our DFT code (15 atoms): 44 s on 8 vCPUs (AMD EPYC).", "HSE06 single point of a reference in our DFT code (2 atoms): 8 s on 8 vCPUs (AMD EPYC).", "r²SCAN single point, with a search for lower states, in our DFT code, 3 runs (120 to 121 atoms): 43 to 85 s each on 8 vCPUs (AMD EPYC, Intel Xeon).", "r²SCAN single point of a reference in our DFT code (2 atoms): 3 s on 8 vCPUs (AMD EPYC).", "G₀W₀ of the host in our DFT code (15 atoms): 28 s on 16 vCPUs (Intel Xeon).", "G₀W₀ of a doped supercell in our DFT code (121 atoms): 44 s on 16 vCPUs (Intel Xeon)."]}